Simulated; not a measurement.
{"title": "On HfF₄(-111), one Hf atom takes 4 hfac in exchange for the surface's halide", "sort": "ligand exchange", "process": "A model of a step in thermal atomic layer etching. Materials and reagents are varied systematically, so this pair needn't be a known or workable etch.", "surface": "HfF₄(-111). The reacting atom is one of the top Hf atoms, chosen for its low coordination. It starts with 6 F as neighbours, of which 2 F are terminal.", "notation": "Each energy is that of its equation's right side less the left, so it's negative where energy is released. What isn't in square brackets is a gas. hfac is hexafluoroacetylacetonate.", "series": [{"series": "On fluorides and fluorinated surfaces, a metal atom takes 4 hfac in exchange for the surface's halide", "what_changes": "the surface", "here": "HfF₄(-111)"}, {"series": "On surfaces of HfF₄, a metal atom takes 4 hfac in exchange for the surface's halide", "what_changes": "the face or the site", "here": "HfF₄(-111)"}, {"series": "On HfF₄(-111), one Hf atom takes 4 of an anionic ligand in exchange for the surface's halide", "what_changes": "the ligand", "here": "hfac"}, {"series": "On HfF₄(-111), one Hf atom takes one hfac after another", "what_changes": "their number", "here": 4}, {"series": "On fluorides and fluorinated surfaces, a metal atom takes as many hfac as its valence", "what_changes": "the surface", "here": "HfF₄(-111)"}], "method": {"slab": "The slab was cut from the crystal, at r²SCAN+rVV10's lattice, as a stoichiometric and nonpolar one whose ending the learned potential PET-MAD chose. Both its sides were relaxed in r²SCAN+rVV10 before its lowest atoms were held. For this record DFT relaxed all but the 69 held atoms of the slab's 195 (Hf₃₉F₁₅₆), in a periodic cell of 12.51 by 15.25 Å at 111° (1.78 nm²) that is 35 Å high.", "dft": "Plane-wave PAW DFT in our DFT code, with a cutoff of 570 eV (around which the plane waves fade out), the Γ point alone, Gaussian smearing of 0.02 eV and a dipole correction. Each gas is one molecule in a box, at the same cutoff. Structures were converged on r²SCAN+rVV10's own forces, to 0.03 eV/Å unless a doubt says otherwise, by our optimiser, in which a learned potential only chooses the next point. Each energy is then a single point with a search for lower electronic states, magnetic ones included. The values in HSE06-D3(BJ), rev-vdW-DF2, RPBE and ωB97M-V are such single points on r²SCAN+rVV10's structures, and not those methods' own minima or saddles. RPBE has no dispersion term, so can put a state that dispersion binds, as it does a large adsorbed molecule, far too high.", "search": "Each changed surface was searched with the potential PET-MAD-S 1.6, learned from r²SCAN without spin, with D3(BJ) added, in 480 relaxations from random starts, short hot dynamics, ligands placed anew and hops of anions. Only forms in which every ligand is whole and bonded to the reacting atom, and no other metal atom has moved by over 1.6 Å, were counted. Those counts include a deeper search, from new starts and with more moves of anions, for the surface with 3 hfac on its Hf atom and 3 F fewer, the surface with 4 hfac on its Hf atom and 4 F fewer and the surface without its Hf atom and 4 F. The vacancy was also searched without the limit on moves, which gained 0.1 eV at most. More starts were then made from these states' forms and their relatives' (with other ligands, or more or fewer, on this slab or a like one), and most were first relaxed and ranked with a second learned potential. Such a start led DFT to the given form of [the surface with 3 hfac on its Hf atom and 3 F fewer]. This record's counts and times leave out that ranking, and the starts that weren't kept. Molecules' shapes and spins were searched with the learned potential OrbMol-v2. DFT relaxed the lowest one or few of each, and its own lowest is given. A lower form may exist.", "crystal": "The bulk crystal is HfF₄ in the space group C2/c, relaxed in r²SCAN+rVV10, with a 3×3×4 mesh of k-points."}, "known_errors": ["This sort missed our check against the temperatures at which chlorosilanes and TiCl₄ begin to etch fluoride powders, which tests only an order. Over 17 cases, the energy of an atom's whole removal from one flat face in r²SCAN+rVV10 put 28 of 38 like pairs (74%) in the measured order, where the mark was 75% and chance gives 50%. Those cases rest on seven slabs, and no other ligand or sort of surface was tested.", "A search with twice the effort and another seed led DFT to a form of one of the changed surfaces over 0.1 eV lower in 11 of 46 repeated cases (by up to 1.33 eV). Those repeats were made without any deeper search. On halides, slabs with 1.5 to 2.1 times the atoms changed 12 cases' energies by 0.076 eV on average (2.1% of their mean size), and by at most 0.22. VASP, on the same structures and where it found the same total moments, changed 26 cases' energies by 0.035 eV on average (1.3% of their mean size), and by at most 0.18. A finer k-mesh changed 24 cases' energies by 0.007 eV on average (0.2% of their mean size), and by at most 0.08.", "With two or more ligands on the atom, one search alone can miss a far lower form. ", "Molecules and crystals passed our check of the changes between like cases, against measured or tabulated enthalpies, which include the vibrations that these energies lack. r²SCAN+rVV10's mean errors, with their shares of the enthalpies' mean size, were 0.17 eV (5%) for 19 sublimations of halides, 0.10 eV (9%) for 13 gaseous dimers and adducts, 0.31 eV (33%) for 9 gas reactions that each exchange two to four F for Cl (half of it from InF₃ alone) and 0.33 eV (35%) for 4 reactions that form gaseous acetylacetonates. In the first two groups its values mostly lie above the enthalpies. On r²SCAN+rVV10's structures the four shares were 4, 8, 50 and 52% in HSE06-D3(BJ); 11, 10, 39 and 46% in rev-vdW-DF2; 43, 42, 41 and 53% in RPBE; 4, 5, 35 and 24% in ωB97M-V.", "Energies are electronic ones, extrapolated to no smearing, with no zero-point, thermal or entropy terms and no spin–orbit coupling. They hold for this slab and coverage, and the slab's size wasn't varied for this case.", "These are differences between minima. No barrier was calculated, nor any decomposition of the ligands, and each gas is the one written molecule, though some would condense or form larger ones."], "values": [{"quantity": "energy to take up the last ligand from its acid", "definition": "[the surface with 3 hfac on its Hf atom and 3 F fewer] + Hhfac → [the surface with 4 hfac on its Hf atom and 4 F fewer] + HF", "eV": {"r²SCAN+rVV10": 1.58, "HSE06-D3(BJ)": 1.38, "rev-vdW-DF2": 1.08, "RPBE": -0.05, "ωB97M-V": 1.49}, "agreement": "The 4 methods with dispersion agree on the sign, and span 0.50 eV, or 32% of r²SCAN+rVV10's value. RPBE, without dispersion, has the opposite sign to r²SCAN+rVV10."}, {"quantity": "energy for the atom to leave with its ligands", "definition": "[the surface with 4 hfac on its Hf atom and 4 F fewer] → [the surface without its Hf atom and 4 F] + Hf(hfac)₄", "eV": {"r²SCAN+rVV10": 1.58, "HSE06-D3(BJ)": 1.1, "rev-vdW-DF2": 0.91, "RPBE": -1.44, "ωB97M-V": 1.5}, "agreement": "The 4 methods with dispersion agree on the sign, and span 0.67 eV, or 42% of r²SCAN+rVV10's value. RPBE, without dispersion, has the opposite sign to r²SCAN+rVV10."}, {"quantity": "energy for the atom to leave as its plain halide", "definition": "[the starting surface] → [the surface without its Hf atom and 4 F] + HfF₄", "eV": {"r²SCAN+rVV10": 2.96, "HSE06-D3(BJ)": 2.79, "rev-vdW-DF2": 2.35, "RPBE": 1.16, "ωB97M-V": 2.95}, "agreement": "The 4 methods with dispersion agree on the sign, and span 0.61 eV, or 21% of r²SCAN+rVV10's value. RPBE, without dispersion, has the same sign as r²SCAN+rVV10."}, {"quantity": "energy of the whole removal from this site", "definition": "[the starting surface] + 4 Hhfac → [the surface without its Hf atom and 4 F] + Hf(hfac)₄ + 4 HF", "eV": {"r²SCAN+rVV10": 2.23, "HSE06-D3(BJ)": 2.27, "rev-vdW-DF2": 2.05, "RPBE": 2.47, "ωB97M-V": 1.98}, "agreement": "The 4 methods with dispersion agree on the sign, and span 0.29 eV, or 13% of r²SCAN+rVV10's value. RPBE, without dispersion, has the same sign as r²SCAN+rVV10."}, {"quantity": "energy of the whole removal from the bulk crystal", "definition": "[one Hf atom's share of the bulk crystal] + 4 Hhfac → Hf(hfac)₄ + 4 HF", "eV": {"r²SCAN+rVV10": 2.0, "HSE06-D3(BJ)": 1.85, "rev-vdW-DF2": 1.68, "RPBE": 1.79, "ωB97M-V": 1.8}, "agreement": "The 4 methods with dispersion agree on the sign, and span 0.32 eV, or 16% of r²SCAN+rVV10's value. RPBE, without dispersion, has the same sign as r²SCAN+rVV10."}], "notes": ["In the search for the surface with 3 hfac on its Hf atom and 3 F fewer, the learned potential met a form 0.47 eV below the given one, in which a ligand was no longer bonded to the reacting atom, and which DFT didn't calculate. That form was passed over, so the state may be metastable.", "In the search for the surface with 4 hfac on its Hf atom and 4 F fewer, the learned potential met a form 0.97 eV below its own lowest, in which a ligand was no longer bonded to the reacting atom, and which DFT didn't calculate. That form was passed over, so the state may be metastable.", "With 4 hfac, the Hf atom has moved 4.3 Å from its site, and is already partly removed."], "states": {"about": "All of these are r²SCAN+rVV10's, unless a key names another method. An atom's number is its place in the cell, and a bonded neighbour is any atom within about 1.3 times the sum of the covalent radii. A slab's gap and edges are those of the whole thin slab at its k-points, surface states and underside included, so they aren't the material's own. Where a molecule has no bound empty level, its LUMO is a state of its box. The dipole is the whole cell's, and is positive where its positive end is on top. Numbers differ from state to state. Positions are those of the reacting atom, its ligands and their bonded neighbours, or of the atoms around a vacancy, with the vacuum along +z.", "each": [{"state": "the starting surface", "formula": "Hf₃₉F₁₅₆", "bonded_neighbours_Å": {"Hf13": "F174 1.88, F175 1.88, F153 2.07, F76 2.08, F77 2.09, F82 2.13"}, "bonds_that_tie_it_to_the_surface_Å": {"Hf13": [2.07, 2.08, 2.09, 2.13]}, "bader_charges_e": {"Hf13": 2.89}, "gap_eV": {"r²SCAN+rVV10": 6.02, "HSE06-D3(BJ)": 7.61}, "band_edges_from_the_vacuum_eV": {"r²SCAN+rVV10": {"highest_filled": -10.51, "lowest_empty": -4.49}, "HSE06-D3(BJ)": {"highest_filled": -11.7, "lowest_empty": -4.09}}, "dipole_e_Å": -0.11, "positions_Å": "Hf13 6.33 10.29 19.48; F76 5.63 12.05 18.63; F77 7.32 10.35 17.64; F82 4.81 9.64 18.13; F153 6.89 8.31 19.21; F174 7.81 11.00 20.38; F175 5.08 10.06 20.86"}, {"state": "the surface with 3 hfac on its Hf atom and 3 F fewer", "formula": "Hf₃₉C₁₅H₃O₆F₁₇₁", "other_starts_relaxed_by_dft_lie_higher_by_eV": [0.19, 0.46, 0.59, 0.6], "bonded_neighbours_Å": {"Hf13": "F82 2.08, F153 2.12, F77 2.19, F76 2.21, O221 2.09, O219 2.09, O193 2.10, O205 2.15"}, "bonds_that_tie_it_to_the_surface_Å": {"Hf13": [2.08, 2.12, 2.19, 2.21]}, "ligands'_bonds_to_metal_atoms_Å": ["hfac: O193–Hf13 2.10, O205–Hf13 2.15", "hfac: O207–Hf9 2.16, O219–Hf13 2.09", "hfac: O221–Hf13 2.09, O233–Hf36 2.14"], "rise_from_its_starting_place_Å": 0.05, "bader_charges_e": {"Hf13": 2.9, "O193": -1.21, "O205": -1.22, "O207": -1.24, "O219": -1.24, "O221": -1.23, "O233": -1.23, "sum over the ligands": -2.04}, "gap_eV": {"r²SCAN+rVV10": 2.85, "HSE06-D3(BJ)": 3.66}, "dipole_e_Å": 0.63}, {"state": "the surface with 4 hfac on its Hf atom and 4 F fewer", "formula": "Hf₃₉C₂₀H₄O₈F₁₇₆", "other_starts_relaxed_by_dft_lie_higher_by_eV": [0.03, 0.11, 0.11, 0.14], "bonded_neighbours_Å": {"Hf13": "8 O at 2.13 to 2.23"}, "bonds_that_tie_it_to_the_surface_Å": {"Hf13": "none"}, "ligands'_bonds_to_metal_atoms_Å": ["hfac: O192–Hf13 2.13, O204–Hf13 2.20", "hfac: O206–Hf13 2.21, O218–Hf13 2.14", "hfac: O220–Hf13 2.23, O232–Hf13 2.13", "hfac: O234–Hf13 2.20, O246–Hf13 2.14"], "rise_from_its_starting_place_Å": 3.47, "bader_charges_e": {"Hf13": 2.82, "O192": -1.22, "O204": -1.2, "O206": -1.2, "O218": -1.22, "O220": -1.2, "O232": -1.22, "O234": -1.2, "O246": -1.21, "sum over the ligands": -2.83}, "gap_eV": {"r²SCAN+rVV10": 2.91, "HSE06-D3(BJ)": 3.75}, "band_edges_from_the_vacuum_eV": {"r²SCAN+rVV10": {"highest_filled": -7.54, "lowest_empty": -4.63}, "HSE06-D3(BJ)": {"highest_filled": -8.04, "lowest_empty": -4.3}}, "dipole_e_Å": 0.21, "positions_Å": "Hf13 5.15 12.54 22.95; O192 6.83 13.68 23.57; C193 8.03 13.79 23.16; C194 8.90 14.65 24.08; F195 8.38 15.89 24.17; F196 8.93 14.13 25.31; F197 10.15 14.76 23.64; C198 8.57 13.23 22.02; C199 7.77 12.49 21.16; C200 8.43 11.76 19.98; F201 9.60 12.32 19.60; F202 7.64 11.71 18.90; F203 8.68 10.50 20.37; O204 6.54 12.25 21.27; H205 9.61 13.42 21.77; O206 6.68 11.06 23.55; C207 6.90 9.88 23.19; C208 8.20 9.29 23.76; F209 9.23 10.11 23.48; F210 8.48 8.08 23.26; F211 8.10 9.18 25.09; C212 6.10 9.09 22.36; C213 4.92 9.59 21.84; C214 3.98 8.67 21.05; F215 2.77 8.68 21.59; F216 4.42 7.41 20.99; F217 3.88 9.13 19.78; O218 4.46 10.77 21.97; H219 6.38 8.07 22.15; O220 2.94 12.68 22.73; C221 2.01 12.41 23.53; C222 0.64 12.93 23.10; F223 0.44 12.73 21.78; F224 0.59 14.26 23.31; F225 -0.38 12.37 23.75; C226 2.11 11.76 24.77; C227 3.35 11.37 25.25; C228 3.44 10.65 26.60; F229 4.04 9.46 26.44; F230 2.23 10.43 27.15; F231 4.16 11.37 27.46; O232 4.47 11.54 24.71; H233 1.22 11.57 25.34; O234 4.43 14.12 24.30; C235 3.89 15.23 24.09; C236 3.36 15.91 25.36; F237 2.40 15.14 25.90; F238 4.34 16.04 26.26; F239 2.85 17.12 25.12; C240 3.73 15.87 22.86; C241 4.22 15.28 21.71; C242 4.24 16.09 20.40; F243 3.83 15.37 19.34; F244 5.52 16.44 20.16; F245 3.52 17.21 20.44; O246 4.78 14.15 21.59; H247 3.26 16.84 22.81"}, {"state": "Hhfac", "formula": "C₅H₂O₂F₆", "bonded_neighbours_Å": {"H1": "O14 1.01"}, "bader_charges_e": {"H1": 0.65, "O14": -1.16}}, {"state": "HF", "formula": "HF", "bonded_neighbours_Å": {"H1": "F2 0.92"}, "bader_charges_e": {"H1": 0.72, "F2": -0.72}}, {"state": "the surface without its Hf atom and 4 F", "formula": "Hf₃₈F₁₅₂", "other_starts_relaxed_by_dft_lie_higher_by_eV": [0.0, 0.03, 0.03, 0.12], "bonded_neighbours_Å": {"F170": "Hf32 2.03, Hf9 2.42", "F75": "Hf35 2.17, Hf11 2.18", "Hf9": "8 F at 1.87 to 2.57", "Hf35": "F174 1.87, F149 2.04, F161 2.04, F155 2.13, F139 2.15, F75 2.17, F152 2.21", "Hf32": "F170 2.03, F152 2.04, F79 2.04, F80 2.07, F73 2.10, F154 2.11, F142 2.14", "F149": "Hf35 2.04, Hf20 2.21", "Hf20": "8 F at 1.90 to 2.27"}, "gap_eV": {"r²SCAN+rVV10": 6.05, "HSE06-D3(BJ)": 7.62}, "dipole_e_Å": 0.03, "positions_Å": "Hf9 4.80 12.93 17.19; Hf20 10.87 8.55 17.15; Hf32 4.08 8.89 16.50; Hf35 7.25 6.85 17.81; F75 7.18 8.93 17.17; F149 9.14 7.55 18.10; F170 4.79 10.53 17.47"}, {"state": "Hf(hfac)₄", "formula": "HfC₂₀H₄O₈F₂₄", "bonded_neighbours_Å": {"Hf1": "8 O at 2.14 to 2.18"}, "bader_charges_e": {"Hf1": 2.82, "O2": -1.21, "O14": -1.21, "O16": -1.21, "O28": -1.21, "O30": -1.21, "O42": -1.21, "O44": -1.21, "O56": -1.21}, "homo_lumo_gap_eV": {"r²SCAN+rVV10": 3.03, "HSE06-D3(BJ)": 3.87}, "positions_Å": "Hf1 10.50 10.59 11.05; O2 10.98 11.25 9.06; C3 10.58 12.19 8.31; C4 11.46 12.40 7.08; F5 11.48 11.29 6.33; F6 12.71 12.67 7.45; F7 11.02 13.41 6.31; C8 9.46 12.98 8.52; C9 8.63 12.72 9.60; C10 7.36 13.55 9.81; F11 6.29 12.75 9.90; F12 7.15 14.42 8.83; F13 7.46 14.23 10.96; O14 8.81 11.84 10.49; H15 9.20 13.76 7.81; O16 12.65 10.56 11.10; C17 13.51 9.81 10.58; C18 14.95 10.22 10.93; F19 15.86 9.42 10.38; F20 15.12 10.20 12.26; F21 15.18 11.47 10.50; C22 13.30 8.70 9.77; C23 12.00 8.29 9.46; C24 11.79 7.05 8.59; F25 11.10 6.13 9.29; F26 12.94 6.49 8.19; F27 11.08 7.37 7.51; O28 10.93 8.83 9.84; H29 14.14 8.14 9.39; O30 8.74 9.37 11.09; C31 8.42 8.32 11.71; C32 7.01 7.81 11.37; F33 6.70 6.69 12.02; F34 6.93 7.57 10.05; F35 6.11 8.75 11.68; C36 9.19 7.62 12.63; C37 10.48 8.05 12.95; C38 11.32 7.25 13.96; F39 12.44 6.82 13.36; F40 10.67 6.18 14.44; F41 11.67 8.03 14.98; O42 11.08 9.05 12.49; H43 8.80 6.73 13.10; O44 11.18 12.63 11.40; C45 10.82 13.55 12.17; C46 11.42 14.92 11.81; F47 10.98 15.29 10.60; F48 11.08 15.87 12.69; F49 12.75 14.84 11.76; C50 9.95 13.44 13.25; C51 9.45 12.19 13.58; C52 8.55 12.02 14.82; F53 8.34 13.18 15.45; F54 9.13 11.18 15.68; F55 7.37 11.52 14.46; O56 9.66 11.11 12.97; H57 9.70 14.30 13.84"}, {"state": "HfF₄", "formula": "HfF₄", "bonded_neighbours_Å": {"Hf1": "F5 1.89, F2 1.89, F4 1.89, F3 1.89"}, "bader_charges_e": {"Hf1": 2.78, "F5": -0.69}}]}, "run_times": ["r²SCAN+rVV10 relaxation in our DFT code, with the learned potential PET-MAD choosing the steps, 21 runs (190 to 247 atoms): 114 to 1,543 s each on 16 vCPUs (AMD EPYC, Intel Xeon, Intel Xeon 6975P-C).", "r²SCAN+rVV10 single point in our DFT code, with a search for lower electronic states, 21 runs (190 to 247 atoms): 252 to 3,874 s each on 16 vCPUs (AMD EPYC, AMD EPYC 9755, Intel Xeon, Intel Xeon 6975P-C).", "search for low forms with the learned potential PET-MAD and D3(BJ), 12 runs (190 to 247 atoms): 4,621 to 11,988 s each on 16 vCPUs (AMD EPYC).", "rev-vdW-DF2 single point in our DFT code, with a search for lower electronic states, 5 runs (190 to 247 atoms): 109 to 444 s each on 16 vCPUs (AMD EPYC, AMD EPYC 9755, Intel Xeon, Intel Xeon 6975P-C).", "RPBE single point in our DFT code, with a search for lower electronic states, 5 runs (190 to 247 atoms): 140 to 350 s each on 16 vCPUs (AMD EPYC 9755, Intel Xeon).", "HSE06-D3(BJ) single point in our DFT code, with a search for lower electronic states (195 atoms): 31 s on one H200.", "ωB97M-V single point in our DFT code, with a search for lower electronic states (195 atoms): 111 s on one H200.", "HSE06-D3(BJ) single point in our DFT code, with a search for lower electronic states, 4 runs (190 to 247 atoms): 33 to 45 s each on one H100.", "ωB97M-V single point in our DFT code, with a search for lower electronic states, 4 runs (190 to 247 atoms): 108 to 140 s each on one H100.", "search for a molecule's low forms with the learned potential OrbMol-v2, 4 runs (2 to 57 atoms): 16 to 1,198 s each on 8 vCPUs (AMD EPYC, Intel Xeon).", "r²SCAN+rVV10 relaxation of a molecule in our DFT code, with the learned potential OrbMol-v2 choosing the steps, 4 runs (2 to 57 atoms): 12 to 90 s each on 16 vCPUs (AMD EPYC).", "r²SCAN+rVV10 single point of a molecule in our DFT code, with a search for lower electronic states, 2 runs (15 to 57 atoms): 29 to 119 s each on 16 vCPUs (AMD EPYC).", "rev-vdW-DF2 single point of a molecule in our DFT code, with a search for lower electronic states, 2 runs (15 to 57 atoms): 20 to 66 s each on 16 vCPUs (AMD EPYC).", "RPBE single point of a molecule in our DFT code, with a search for lower electronic states, 2 runs (15 to 57 atoms): 13 to 42 s each on 16 vCPUs (AMD EPYC).", "HSE06-D3(BJ) single point of a molecule in our DFT code, with a search for lower electronic states, 3 runs (5 to 57 atoms): 11 to 21 s each on one H200.", "ωB97M-V single point of a molecule in our DFT code, with a search for lower electronic states (15 atoms): 22 s on one H200.", "r²SCAN+rVV10 single point of a molecule in our DFT code, with a search for lower electronic states, 2 runs (2 to 5 atoms): 32 to 57 s each on 8 vCPUs (AMD EPYC).", "rev-vdW-DF2 single point of a molecule in our DFT code, with a search for lower electronic states, 2 runs (2 to 5 atoms): 18 to 22 s each on 8 vCPUs (AMD EPYC).", "RPBE single point of a molecule in our DFT code, with a search for lower electronic states, 2 runs (2 to 5 atoms): 9 to 11 s each on 8 vCPUs (AMD EPYC).", "HSE06-D3(BJ) single point of a molecule in our DFT code, with a search for lower electronic states (2 atoms): 19 s on 8 vCPUs (AMD EPYC).", "ωB97M-V single point of a molecule in our DFT code, with a search for lower electronic states (2 atoms): 66 s on 8 vCPUs (AMD EPYC).", "ωB97M-V single point of a molecule in our DFT code, with a search for lower electronic states, 2 runs (5 to 57 atoms): 17 to 55 s each on one H100.", "r²SCAN+rVV10 single point of the bulk crystal in our DFT code, with a search for lower electronic states (30 atoms): 32 s on 16 vCPUs (AMD EPYC).", "rev-vdW-DF2 single point of the bulk crystal in our DFT code, with a search for lower electronic states (30 atoms): 13 s on 16 vCPUs (AMD EPYC).", "RPBE single point of the bulk crystal in our DFT code, with a search for lower electronic states (30 atoms): 12 s on 16 vCPUs (AMD EPYC).", "HSE06-D3(BJ) single point of the bulk crystal in our DFT code, with a search for lower electronic states (30 atoms): 26 s on one H200.", "ωB97M-V single point of the bulk crystal in our DFT code, with a search for lower electronic states (30 atoms): 43 s on one H200."]}